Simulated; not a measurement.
{"formula": "Ti2ICl3", "space_group": "Pmn2_1", "property": "effective masses", "method": {"name": "r²SCAN+U+rVV10 without spin–orbit coupling or phonons, as the bare bands' conductivity masses, averaged over each edge's carriers at 300 K", "program": "The DFT code and BoltzTraP2 26.3.1"}, "notes": ["The layers lie in the ab plane.", "A carrier's mass is the harmonic mean over directions.", "The distance to the next band is the least at one k-point, among the states within 0.1 eV of the edge.", "Spin–orbit coupling on its heavy atoms can change the masses markedly.", "The moments are held in their order, which a real crystal may have lost at 300 K. Another order, even of nearly the same energy, can halve or double a heavy mass.", "Values are capped at 50 mₑ. A heavier mass is only rough, and the interpolation's noise can make it far too light.", "These masses can depend strongly on the U, and with the same U two codes differed by a quarter in one of our tests. Real carriers in such a crystal may hop as small polarons, which are left out.", "Coordinates of k are in the reciprocal axes of the conventional cell.", "The remaining notes are on the crystal's structure and ground state.", "In our tests on five chlorides and bromides, the gap in r²SCAN with a U was up to 1.5 eV too narrow.", "r²SCAN+U+rVV10 can choose the wrong magnetic order, or give one to a crystal that really has none."], "caution": "Some of these results are doubtful; see the notes after them.", "structure": {"cell": {"a": 3.868, "b": 6.571, "c": 12.622}, "sites": [["Ti", "2a", 0, -0.0857, -0.0032], ["Ti", "2a", 0, 0.5774, 0.5], ["I", "2a", 0, 0.9199, 0.6434], ["Cl", "2a", 0, 0.2458, 0.3915], ["Cl", "2a", 0, 0.2559, 0.8946], ["Cl", "2a", 0, 0.584, 0.1052]], "relaxed_in": "r²SCAN+U+rVV10 (U = 1.4 eV on Ti)", "starting_structure": "a calculated one from the Open Quantum Materials Database"}, "values": {"electron_mass_mₑ": 6.7, "electron_masses_by_direction_mₑ": {"along b": 4.0, "along a": 5.5, "along c": "over 50"}, "electron_mass_within_layers_mₑ": 4.6, "electron_density_of_states_mass_mₑ": 5.4, "effective_density_of_conduction_states_at_300_K_per_cm3": 3.2e+20, "conduction_bottom_at": "Γ", "distance_to_the_next_conduction_band_of_its_spin_eV": 0.03, "hole_mass_mₑ": 10, "hole_masses_by_direction_mₑ": {"along a": 5.8, "along b": 7.8, "along c": "over 50"}, "hole_mass_within_layers_mₑ": 6.7, "hole_density_of_states_mass_mₑ": 14, "effective_density_of_valence_states_at_300_K_per_cm3": 1.3e+21, "valence_top_at": "zone-boundary point k = (0.5, 0, 0)", "distance_to_the_next_valence_band_of_its_spin_eV": 0.0}, "ground_state": {"method": "r²SCAN+U+rVV10", "program": "dft", "energy_above_hull_meV_per_atom": 27, "magnetic_order": "antiferromagnetic"}, "notes_on_the_results": {"notes": ["Electrons, whose edge lies at Γ: 3.96 mₑ along b, 5.47 along a and 78 along c, with a harmonic mean of 6.70. Within the layers the mass runs from 3.96 mₑ along b to 5.47 along a, with a harmonic mean of 4.60. Their density-of-states mass, with all bands and valleys, is 5.42 mₑ. At the edge's own wavevector, the next band of its spin lies 0.11 eV higher. Among the states within 0.1 eV of the edge, that vertical distance falls to about 0.03 eV.", "Holes, whose edge lies at the zone-boundary point k = (0.5, 0, 0): 5.84 mₑ along a, 7.85 along b and 470 along c, with a harmonic mean of 9.97. Within the layers the mass runs from 5.84 mₑ along a to 7.85 along b, with a harmonic mean of 6.69. Their density-of-states mass, with all bands and valleys, is 14.2 mₑ. At the edge's own wavevector, the next band of its spin lies 0.01 eV lower. Among the states within 0.1 eV of the edge, that vertical distance falls to zero.", "The remaining notes are on the crystal's structure and ground state.", "The crystal's relaxation moved far from the starting structure."], "on_the_method": {"known_error": "We have no test on magnets or on bands as narrow as its electrons' and holes', whose masses depend strongly on the functional and the U, and whose real carriers often hop as small polarons."}}, "run_times": {"this_property": ["r²SCAN+U+rVV10 single point with band energies, 5 runs (12 atoms, 112 k-points, spin-polarised): from 35 s (bands at 56 k-points) to 75 s (bands at 138 k-points) on 16 vCPUs, summing to 4.5 min.", "BoltzTraP2, band interpolation and Boltzmann transport (12 atoms, 12 bands, 453 irreducible k-points): 10 s on 4 vCPUs (AMD EPYC).", "Together these used 73 vCPU-minutes."]}}